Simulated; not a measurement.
{"formula": "LiMg2RuH7", "space_group": "P6_3/mmc", "property": "point defect", "of": {"defect": "interstitial Mg"}, "method": {"name": "HSE06 supercell at one k-point, with the atoms held where r²SCAN left them after a search in PBEsol, and corrected for its size", "program": "VASP 6.6.1, with our DFT code for the band gap and the permittivities, and pydefect 0.10.1 for the correction"}, "notes": ["Charges from +2 to 0 were calculated, in a supercell of 88 atoms whose images lie 9.4 Å apart. There, at one mean-value k-point, away from Γ, VASP relaxed seven defect structures with PBEsol, and then, with r²SCAN, the best at each charge that the defect held. A relaxation stops, often at its first step in the second functional, once it is predicted to gain under 4 meV more in the first or 8 meV in the second, and that gain is counted. One that runs out of steps may have up to 50 meV left. The size correction (after Kumagai and Oba) uses a static permittivity of 6 to 22 by axis.", "Only its likeliest places were calculated, so a lower one may have been missed. Only the nearest neighbours are listed, so longer bonds may be left out.", "In such a compound of Ru, HSE06's gap may be too wide as well as too narrow, and the levels' depths err with it.", "The remaining notes are on the crystal's structure and ground state.", "The gap in r²SCAN is typically 20 to 30% too narrow, by our tests."], "caution": "Some of these results are doubtful; see the notes after them.", "structure": {"cell": {"a": 4.676, "c": 10.605}, "sites": [["Li", "2b", 0, 0, 0.25], ["Mg", "4f", "1/3", "2/3", 0.0755], ["Ru", "2a", 0, 0, 0], ["H", "2c", "1/3", "2/3", 0.25], ["H", "12k", 0.1658, 0.3316, 0.5951]], "relaxed_in": "r²SCAN", "starting_structure": "a measured one, of the deuterated compound, from the Crystallography Open Database"}, "values": {"host_band_gap_eV": 4.54, "stable_charges": [2, 1, 0], "further_charges_may_be_stable": true, "transition_levels": [{"charges": "+2/+1", "above_valence_band_eV": 3.38, "below_conduction_band_eV": 1.17}, {"charges": "+1/0", "above_valence_band_eV": 3.66, "below_conduction_band_eV": 0.89}]}, "ground_state": {"method": "r²SCAN", "program": "our DFT code", "energy_above_hull_meV_per_atom": 0, "magnetic_order": "none"}, "notes_on_the_results": {"notes": ["VASP then ran HSE06 on three of the defect's structures and on the perfect cell, with the atoms held. Those are the states that were stable in r²SCAN or might become so, and the hybrid hasn't tested any other charge. The valence-band top is the perfect cell's highest level, moved by r²SCAN's step from its k-point to the true top, and the gap of 4.5 eV is HSE06's by our DFT code.", "As the Fermi level rises through the gap, the defect's charge goes from +2 to +1, then 0. (+2/+1) lies 3.38 eV above the valence-band top and 1.17 eV below the conduction-band bottom. (+1/0) lies 3.66 eV above the valence-band top and 0.89 eV below the conduction-band bottom. No negative state was found to be stable in the gap.", "Counting from the valence-band top, the study from r²SCAN's energies, in the same gap, has (+2/+1) at 3.39 eV; (+1/0) at 3.66 eV.", "At a charge of +2, it has 8 H at 1.98 to 2.22 Å. At a charge of +1, with one unpaired electron and 70% of the atoms' spin on one Mg and four Ru, it has 8 H at 1.98 to 2.21 Å. At a charge of 0, it has 7 H at 1.99 to 2.20 Å.", "No run was made at a negative charge, since the search stops where PBEsol shows no level of the defect's own for more electrons, so such a state isn't ruled out."], "on_the_method": {"known_error": "This sort of defect wasn't checked systematically, but donors' levels deeper than 0.1 eV were 0.3 eV from measured ones on average, and anion vacancies' 0.5 eV."}}, "run_times": {"this_property": ["Our DFT code, r²SCAN single point (22 atoms, 75 k-points): 7 s on 4 vCPUs (Intel Xeon).", "Our DFT code, HSE06 single point with band energies (22 atoms, 32 k-points, bands at 1 k-point): 15 s on 16 vCPUs (Intel Xeon).", "Our DFT code, r²SCAN single point with band energies (22 atoms, 108 k-points, bands at 4 k-points): 9 s on 4 vCPUs (Intel Xeon).", "Our DFT code, r²SCAN DFPT Γ-point phonons, permittivity and Born charges with their ground state (22 atoms, 75 k-points, further k-points of its own for the field's response): 27 s on 16 vCPUs (AMD EPYC).", "pydefect, finite-size charge corrections, 9 runs: 2 to 4 s each on 4 vCPUs, summing to 28 s.", "Its runs, timed or not, include those on the perfect crystal, and the semilocal search for the defect's structures."]}}